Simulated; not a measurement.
{"formula": "Mn2CoGa", "space_group": "Imm2", "property": "phonon spectrum", "method": {"name": "harmonic phonons by finite displacements in r²SCAN", "program": "The DFT code for the forces and phonopy 4.13 for the interpolation, with our own scripts for the force constants and sums", "known_error": "In our tests on crystals that r²SCAN makes magnetic metals, the highest optical frequency at Γ, without any longitudinal shift, was typically 4% from the measured one and at worst 19% (12 crystals), but it gave a stable ferromagnet (hcp Co) a large imaginary mode in two programs."}, "notes": ["The force constants are from frozen waves at 18 distinct wavevectors, on a superlattice that is at least 12 Å across.", "The electrons are smeared by 0.15 eV, which weakens any anomaly that comes from the Fermi surface.", "The sums over the modes are given whether or not the crystal survives to each temperature, and leave out anharmonicity, thermal expansion, the electrons' part and the spins' part.", "The k-points can move a metal's low modes far: in our tests a denser mesh raised one by half in one metal, and made a large imaginary one real in another.", "An instability that the Fermi surface causes between the calculated wavevectors could be missed, as could a weak one to a uniform strain.", "The Debye temperature is that of a Debye spectrum with the same mean frequency, and can lie far from the usual one, which rests on the sound waves.", "The dispersion's lines are in the reciprocal axes of the conventional cell, and run from Γ up to the wave that doubles the primitive cell. A point with * is interpolated, which is least sure for the lowest branches, and can make a real mode imaginary.", "Wavevectors q are in the reciprocal axes of the conventional cell.", "The remaining notes are on the crystal's structure and ground state.", "r²SCAN puts the magnetic metals Cr, Fe and Co too low in energy beside many of their compounds, so one that has been made can seem unstable, most of all where that element is among its competing phases.", "r²SCAN can give a metal moments that are too large, or that the real one lacks, and can choose the wrong order.", "r²SCAN's large moments on Mn made several metals' volumes over 5% too large in our tests."], "caution": "The crystal's structure or ground state is in some doubt; see the notes after the results.", "structure": {"cell": {"a": 3.13, "b": 4.135, "c": 8.097}, "sites": [["Mn", "2a", 0, 0, 0], ["Mn", "2b", 0, 0.5, 0.2464], ["Co", "2a", 0, 0, 0.5007], ["Ga", "2b", 0, 0.5, 0.759]], "relaxed_in": "r²SCAN", "starting_structure": "a calculated one from the Materials Project"}, "values": {"has_imaginary_modes": false, "highest_frequency_cm-1": 294, "optical_frequencies_at_gamma_cm-1": [130, 179, 193, 218, 228, 232, 243, 274, 277], "frequencies_at_zone_boundary_cm-1": {"q = (1/2, 1/2, 0)": [79, 104, 123, 162, 184, 192, 200, 202, 232, 258, 268, 294], "q = (0, 0, 1)": [82, 104, 109, 142, 144, 192, 198, 218, 237, 243, 256, 280], "q = (0, 1/2, 1/2)": [119, 134, 155, 166, 174, 192, 214, 214, 221, 225, 240, 268], "q = (1/2, 0, 1/2)": [128, 155, 161, 178, 181, 189, 198, 227, 230, 239, 243, 250]}, "dispersion_cm-1": {"(ζ, 0, 0)": {"ζ = 0": [0, 0, 0, 130, 179, 193, 218, 228, 232, 243, 274, 277], "ζ = 1/4*": [103, 105, 118, 154, 155, 180, 205, 230, 243, 254, 258, 262], "ζ = 1/2": [119, 143, 179, 182, 189, 197, 204, 209, 220, 228, 251, 257], "ζ = 3/4*": [112, 123, 128, 141, 162, 203, 218, 226, 230, 234, 252, 264], "ζ = 1": [82, 104, 109, 142, 144, 192, 198, 218, 237, 243, 256, 280]}, "(0, ζ, 0)": {"ζ = 0": [0, 0, 0, 130, 179, 193, 218, 228, 232, 243, 274, 277], "ζ = 1/4*": [48, 81, 107, 149, 186, 200, 216, 219, 223, 238, 264, 274], "ζ = 1/2": [81, 144, 169, 175, 189, 192, 194, 201, 226, 228, 249, 263], "ζ = 3/4*": [102, 121, 138, 155, 161, 188, 190, 211, 242, 248, 249, 264], "ζ = 1": [82, 104, 109, 142, 144, 192, 198, 218, 237, 243, 256, 280]}, "(0, 0, ζ)": {"ζ = 0": [0, 0, 0, 130, 179, 193, 218, 228, 232, 243, 274, 277], "ζ = 1/4*": [26, 42, 56, 128, 167, 190, 220, 228, 240, 242, 273, 275], "ζ = 1/2": [49, 81, 106, 123, 148, 180, 210, 238, 241, 249, 262, 278], "ζ = 3/4*": [70, 113, 115, 116, 164, 165, 202, 235, 238, 246, 254, 279], "ζ = 1": [82, 104, 109, 142, 144, 192, 198, 218, 237, 243, 256, 280]}}, "density_of_states": {"bin_width_cm-1": 20, "percent_of_modes": [0, 0, 1, 2, 4, 6, 9, 9, 10, 12, 12, 13, 14, 9, 2]}, "mean_frequency_cm-1": 191, "mean_frequency_by_element_cm-1": {"Mn": 201, "Co": 191, "Ga": 171}, "debye_temperature_of_the_mean_frequency_K": 366, "widest_gap_cm-1": 0, "zero_point_energy_meV_per_atom": 35.5, "vibrational_free_energy_meV_per_atom": {"50 K": 35, "100 K": 33, "200 K": 18, "298 K": -8, "600 K": -128, "1000 K": -347}, "vibrational_entropy_J_per_K_mol_atoms": {"50 K": 1.7, "100 K": 7.9, "200 K": 20.4, "298 K": 29.3, "600 K": 46.0, "1000 K": 58.6}, "isochoric_heat_capacity_J_per_K_mol_atoms": {"50 K": 4.6, "100 K": 13.9, "200 K": 21.2, "298 K": 23.1, "600 K": 24.5, "1000 K": 24.8}, "isochoric_specific_heat_at_298_K_J_per_g_K": 0.388, "mean_on_site_force_constant_N_per_m": {"Mn": 140, "Co": 135, "Ga": 136}, "rms_displacement_along_one_axis_at_298_K_Å": {"Mn": 0.073, "Co": 0.072, "Ga": 0.077}, "rms_displacement_along_one_axis_at_0_K_Å": {"Mn": 0.041, "Co": 0.041, "Ga": 0.041}, "rms_displacement_by_axis_at_298_K_Å": {"Mn": {"a": 0.077, "b": 0.07, "c": 0.072}, "Co": {"a": 0.071, "b": 0.072, "c": 0.074}, "Ga": {"a": 0.074, "b": 0.078, "c": 0.08}}}, "ground_state": {"method": "r²SCAN", "program": "dft", "energy_above_hull_meV_per_atom": 40, "magnetic_order": "antiferromagnetic", "kind_of_order_is_decided_in_this_method": false}, "notes_on_the_results": {"notes": ["The zone's boundary is listed only where a wave doubles the cell. The softest mode there has 51% of its kinetic energy on Ga and 41% on Mn.", "The spectrum has no gap wider than 6 cm⁻¹.", "The forces are those of its calculated antiferromagnetic order at 0 K.", "The remaining notes are on the crystal's structure and ground state.", "The crystal's relaxation began in space group F-43m with 4 atoms in the primitive cell, and didn't keep that symmetry.", "The crystal lies 40 meV per atom above another structure of this formula, one from our own calculations in space group Cmcm.", "The magnetic order is undecided, since the order that was lowest in rougher runs has no final run on this structure.", "The pattern of the opposed spins is in doubt, since the order that was lowest in rougher runs seems to lack a change of structure by which the ground state gained.", "Against the structure on which the magnetic orders were first compared, the lowest one's relaxation strains the crystal by up to 35.4% and shifts atoms by up to 0.05 Å."]}, "run_times": {"this_property": ["r²SCAN single point, 50 runs (spin-polarised): from 40 s (8 atoms, 1,536 k-points) to 4.5 min (16 atoms, 768 k-points) on 16 vCPUs, summing to 2.6 h.", "r²SCAN single point, 80 runs (32 atoms, 384 k-points, spin-polarised): 5.0 to 10 min each on 32 vCPUs (AMD EPYC), summing to 8.6 h.", "phonopy, phonon spectrum and thermal properties from given force constants (4 atoms): 2 s on 4 vCPUs (AMD EPYC).", "phonopy, phonon density of states from given force constants (4 atoms): 2 s on 4 vCPUs (AMD EPYC).", "phonopy, phonon dispersion from given force constants (4 atoms): 3 s on 4 vCPUs (AMD EPYC).", "Together these used 318 vCPU-hours."]}}